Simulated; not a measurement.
{"formula": "K3NdSm2S6", "space_group": "C2/m", "property": "band gap", "method": {"name": "HSE06, without phonons or spin–orbit coupling", "program": "our DFT code", "known_error": "In our tests on six semiconductors with 4f electrons in the core, HSE06's gap was narrower than the measured one, mostly an edge of absorption, by 0.35 eV on average and by up to 0.6."}, "notes": ["HSE06's band edges were sought on its k-mesh, at points where the ground state's bands lie at or near their edges, and where its own levels pointed to a narrower gap. So a place that symmetry doesn't fix is usually taken from those bands, and is only rough.", "Real 4f levels can lie within the gap, and absorb light below it.", "Coordinates of k are in the reciprocal axes of the conventional cell.", "The remaining notes are on the crystal's structure and ground state.", "Nd and Sm are calculated as trivalent, with their 4f electrons held in the core, so those moments and levels are left out. Their PAW files are pslibrary's, regenerated with an added f projector that was set by agreement with VASP.", "Sm's empty 4f level may really lie below the conduction band, and narrow the gap."], "structure": {"cell": {"a": 7.154, "b": 12.39, "c": 7.662, "beta": 108.14}, "sites": [["K", "2a", 0, 0, 0], ["K", "4g", 0, 0.3338, 0], ["Nd", "2d", 0, 0.5, 0.5], ["Sm", "4h", 0, 0.1667, 0.5], ["S", "4i", 0.233, 0, 0.7092], ["S", "8j", 0.2382, 0.3316, 0.7093]], "relaxed_in": "r²SCAN+rVV10", "starting_structure": "a calculated one from the Alexandria database"}, "values": {"band_gap_eV": 3.14, "gap_type": "indirect", "valence_top_at": "Γ", "conduction_bottom_at": "zone-boundary point k = (0, 1, 0)", "least_direct_gap_eV": 3.48, "least_direct_gap_at": "near k = (0, 0.89, 0)"}, "ground_state": {"method": "r²SCAN+rVV10", "program": "our DFT code", "energy_above_hull_meV_per_atom": 1, "band_gap_eV": 2.54, "magnetic_order_without_4f_moments": "none"}, "run_times": {"this_property": ["Our DFT code, HSE06 single point with band energies (12 atoms, 30 k-points, bands at 5 k-points): 3.1 min on 16 vCPUs (Intel Xeon)."]}}